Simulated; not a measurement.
{"formula": "TiMoZn2", "space_group": "P4/mmm", "property": "electric field gradients and quadrupole couplings", "method": {"name": "r²SCAN", "program": "dft", "known_error": "In our tests on 74 crystals, 83 quadrupole couplings of various elements lay typically 10% from the measured ones, and within 25% four times in five, though small ones can be far off."}, "notes": ["The gradients are for atoms at rest. Vzz is the tensor's principal value of largest size. A coupling is the size of eQVzz/h, for the isotope's tabulated quadrupole moment Q (Stone, IAEA, INDC(NDS)-0833, 2021)."], "caution": "Some of these results are doubtful; see the notes after them.", "structure": {"cell": {"a": 3.749, "c": 4.159}, "sites": [["Ti", "1a", 0, 0, 0], ["Mo", "1c", 0.5, 0.5, 0], ["Zn", "2e", 0, 0.5, 0.5]], "relaxed_in": "r²SCAN", "starting_structure": "a calculated one from the Alexandria database"}, "values": {"sites": {"Ti": {"Vzz_1e21_V_per_m2": 3.35, "asymmetry": 0.0, "isotope": "49Ti", "quadrupole_coupling_size_MHz": 20.0, "highest_NQR_line_MHz": 4.29}, "Mo": {"Vzz_1e21_V_per_m2": -0.66, "asymmetry": 0.0, "isotope": "95Mo", "quadrupole_coupling_size_MHz": 0.352, "highest_NQR_line_MHz": 0.105}, "Zn": {"Vzz_1e21_V_per_m2": -5.89, "asymmetry": 0.36, "Vzz_axis": "along c", "isotope": "67Zn", "quadrupole_coupling_size_MHz": 17.4, "highest_NQR_line_MHz": 5.09}}}, "ground_state": {"method": "r²SCAN", "program": "dft", "energy_above_hull_meV_per_atom": 82, "magnetic_order": "none"}, "notes_on_the_results": {"notes": ["At Ti and Mo, a coarser mesh of k-points may change the gradient by up to a quarter, or by 0.04 × 10²¹ V/m² where it is small."]}, "run_times": {"this_property": ["r²SCAN single point with electric field gradients (4 atoms, 16,758 k-points): 15 s on 16 vCPUs (AMD EPYC).", "r²SCAN single point with electric field gradients (4 atoms, 6,656 k-points): 26 s on 4 vCPUs (AMD EPYC).", "Together these used 5.7 vCPU-minutes."]}}